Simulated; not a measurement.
{"formula": "Ti4Ni2O", "space_group": "Fd-3m", "property": "relaxed structure and ground state", "method": {"name": "BEEF-vdW", "program": "VASP 6.6.1", "in_general": "The crystal is relaxed with density functional theory in VASP, a plane-wave PAW code, using BEEF-vdW, a nonlocal van der Waals functional that was trained on molecules, solids and surfaces, with spin. DFT starts from a learned potential's guess (PET-MAD or PET-OMat) where that lies near the starting structure, and from the starting structure too where the guess goes far. A few collinear magnetic orders are tried wherever a moment survives, and the relaxation keeps the starting symmetry unless such an order lowers it. All this is at 0 K, for perfectly ordered crystals, without zero-point energy, spin–orbit coupling or a Hubbard U. VASP gives the energies, forces and stresses, and our own optimiser moves the atoms and the cell, with the stress corrected for the finite cutoff."}, "values": {"volume_Å3_per_atom": 13.09, "density_g_per_cm3": 5.89, "formation_energy_eV_per_atom": -1.044, "band_gap_eV": 0.0, "magnetic_order": "antiferromagnetic", "net_spin_moment_μB_per_formula_unit": 0.0, "largest_atomic_spin_moment_μB": 0.17}, "structure": {"origin_choice": 2, "cell": {"a": 11.36}, "sites": [["Ti", "16c", 0, 0, 0], ["Ti", "48f", 0.4424, 0.125, 0.125], ["Ni", "32e", 0.2118, 0.2118, 0.2118], ["O", "16d", 0.5, 0.5, 0.5]], "relaxed_in": "BEEF-vdW", "starting_structure": "a measured one from the Crystallography Open Database", "before_relaxation": {"space_group": "Fd-3m", "origin_choice": 2, "cell": {"a": 11.328}, "sites": [["Ti", "16c", 0, 0, 0], ["Ti", "48f", 0.437, 0.125, 0.125], ["Ni", "32e", 0.209, 0.209, 0.209], ["O", "16d", 0.5, 0.5, 0.5]]}}, "measured": ["Measured at an unlisted temperature: a = 11.328 Å (Transactions of the Metallurgical Society of AIME 227, 674, 1963; COD 1527849). The relaxed volume is 0.8% larger. In the measured cell, the relaxed fractional coordinates put every atom within 0.07 Å of its measured place."], "notes_on_the_results": {"notes": ["Relaxed Ti₄Ni₂O: space group Fd-3m, 28 atoms in the primitive cell, 13.09 Å³ per atom, 5.89 g/cm³", "Neighbours: Ti1 has 6 Ni at 2.48 Å and 6 Ti at 2.97 Å [icosahedron]. Ti2 has 2 O at 2.11 Å (144° apart), 4 Ni (2 at 2.63 and 2 at 2.97 Å) and 10 Ti (4 at 2.93, 2 at 2.97 and 4 at 3.04 Å). Ni has 9 Ti (3 at 2.48, 3 at 2.63 and 3 at 2.97 Å) and 3 Ni at 2.79 Å. O has 6 Ti at 2.11 Å [OTi₆ octahedron].", "Formation energy: −1.044 eV per atom, from hcp Ti (space group P6_3/mmc), ferromagnetic fcc Ni (space group Fm-3m) and O₂ molecules.", "Magnetism: undecided, since the lowest states are too close to rank with confidence. One has a net moment of 1.0 μB per formula unit, and the results here are for another, which is antiferromagnetic, with no net moment. Spins are parallel out to 2.93 Å, and opposed in all of the Ni–Ti2 pairs at 2.97 Å and in all of the Ti2–Ti2 pairs at 3.04 Å. The pairs that O bridges at over 140° are Ti–O–Ti at 4.22 Å (180°), all opposed. The moments within atomic spheres, whose radii are about 0.4 of each atom's shortest bond and so grow with it, are Ti2 ±0.17, Ni ±0.09 μB. DFT often gives a metal weak moments that the real one lacks, so these may not be real.", "This is the lowest state found from eight collinear starts. On the structure relaxed from parallel spins, rougher runs with fewer k-points give the states these energies in meV per magnetic atom, by the share of Ti2–Ti2 pairs that are opposed: this order (all at 3.04 Å, none at 4.15 Å and all at 4.22 Å), −1.7; all at 3.04 Å, 1/4 at 4.15 Å and all at 4.22 Å (0.2 μB on only half of the Ti), −0.1; parallel, 0; no moments, +1.7. With the full k-points, and relaxed only where that promised a gain, this state lies 1.8 meV per magnetic atom below parallel spins. This order promised next to none, so its structure is the one to which the parallel start relaxed. The list leaves out further states, from +1.8 up. The atoms that count as magnetic here are 3/4 of the Ti and all of the Ni.", "Band gap (BEEF-vdW): none, so it is a metal. The density of states at the Fermi level, averaged over about 0.1 eV, is 1.02 per eV per atom."]}, "run_times": {"this_calculation": ["VASP, BEEF-vdW single point, 11 runs: from 2.8 min (28 atoms, 16 k-points, spin-polarised, light settings) to 3.8 h (56 atoms, 32 k-points, spin-polarised, light settings) on 32 vCPUs, summing to 8.5 h.", "The learned potential PET-OMat, finite-difference Hessian to precondition DFT's relaxation (28 atoms): 9 s on 4 vCPUs (AMD EPYC).", "VASP, BEEF-vdW relaxation (28 atoms, 4×4×4 k-mesh, spin-polarised, 4 steps): 36 min on 32 vCPUs (AMD EPYC).", "VASP, BEEF-vdW single point with band energies (28 atoms, 5×5×5 k-mesh, bands at 32 k-points, spin-polarised): 57 min on 32 vCPUs (AMD EPYC).", "Together these used 322 vCPU-hours."]}}